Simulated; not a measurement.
{"guest": "F", "face": "Rh(111)", "about": "F on the face and between the atoms under it. That bears on whether it gathers at the face of a growing film of Rh, or is buried in it. The face was cut from the crystal with a = 3.81 Å. In r²SCAN+rVV10 a thinner clean slab has a lower magnetic state, which isn't used.", "coverage": "3 F atoms in the cell, or 5.3 on each nm². One goes under the face while the others stay on their sites.", "method": "Plane-wave PAW DFT in VASP 6.6.1, with its usual datasets at 450 eV. rev-vdW-DF2 made the structures, from the proposals of the learned potential PET-MAD. RPBE, BEEF-vdW and r²SCAN+rVV10 are single points on those, with all lengths scaled to each one's own lattice. The face is an ideal one, in a small cell with no other defect, and energies are electronic unless they say otherwise. The slab is Rh54, 10.9 Å thick with its lowest 18 atoms held, in a cell of 0.56 nm² by 24.5 Å. Its k-mesh is 3×3 for structures and 4×4 shifted for energies, which are extrapolated from a Gaussian smearing of 0.2 eV, and have a dipole correction. The slab's runs have no spin, and each state was tested for a magnet from one start in rev-vdW-DF2. Against rev-vdW-DF2's, lengths are +1.2% in RPBE, +1.2% in BEEF-vdW, -0.3% in r²SCAN+rVV10. A depth is measured from the surface that a ball of radius 4 Å traces as it rolls over the film's nuclei. An atom is on the face where that is negative, shallow down to 2.15 Å, and deep from there to 4.3 Å.", "search": "PET-MAD relaxed 64 layers on the lone atom's sites, and DFT 2 of them. The layer is the lowest whose atoms all stay apart and on the face. The atom that goes under is PET-MAD's most weakly bound, among those whose removal moves no other by over 0.9 Å, if there are any. PET-MAD relaxed 222 starts of that atom, on the face and under it, and found 19 minima that leave the other atoms on their sites. DFT relaxed the lowest few of each zone, and also started in up to three shallow holes where PET-MAD has no minimum. A zone's state is the lowest that ended there. Any structure in which whole planes of the film had slid was set aside, even if lower, since these values are for the unfaulted film. PET-MAD then tried 41 bands between near minima, and 48 pushes of the atom. A top is the highest saddle that DFT converged on the lowest route that was found between two states, and was followed down on both sides. A route may begin at any site on the face whose depth is less than −0.8 Å, since moves along the face are taken to be easier. A lower state or route may exist, and a hop this near the face needn't have the bulk's barrier. Last, as a test, each buried state with a film atom over 0.6 Å off its clean site was shaken at random, by about 0.08 Å an atom, and relaxed again. One such shake can miss an unstable state.", "known_errors": ["Our check against measurements, mostly quoted ones, had only lone atoms in pure metals, with no halogen and only two on a lattice site. It added the interstitials' zero-point energies. For the deepest H's energy against the enthalpy of solution in the bulk, in 14 cases (H), rev-vdW-DF2 was off by a mean 0.11 eV (24% of their mean size), and by 21% in the changes between them, which met our mark. The first figure is 42% in RPBE, 52% in BEEF-vdW and 23% in r²SCAN+rVV10. For the face's state against the deepest, beside the enthalpy of segregation, in 15 cases (C, S, Si and H), rev-vdW-DF2 was off by a mean 0.29 eV (23% of their mean size), and by 56% in the changes between them, which missed our mark. The first figure is 25% in RPBE, 25% in BEEF-vdW and 30% in r²SCAN+rVV10. Those on a lattice site were off by 0.70 eV (50%) and 0.75 eV (79%), against measurements that we had marked beforehand as weak.", "For the barriers against measured ones, most of which are of diffusion in the bulk and were set beside the inner hop's, in 15 cases (C, H, N and O), rev-vdW-DF2 was off by a mean 0.24 eV (18% of their mean size), and by 34% in the changes between them, which missed our mark. The first figure is 17% in RPBE, 19% in BEEF-vdW and 19% in r²SCAN+rVV10.", "In random samples, the differences between a case's states and tops moved by a mean 0.01 eV (1% of their mean size) and at most 0.10 eV, in 174 cases, with two more k-points each way in rev-vdW-DF2. Lone atoms' formation energies then moved by a mean 0.01 eV (1% of their mean size) and at most 0.14 eV, in 171 cases. The Bader charges' grid wasn't tested.", "Our DFT code, a second code with its own datasets, differed on the energies between states and tops by a mean 0.02 eV (1% of their mean size) and at most 0.14 eV, in 122 cases, and in r²SCAN+rVV10 by a mean 0.02 eV (1% of their mean size) and at most 0.15 eV, in 122 cases. It didn't repeat the formation energies.", "On lattice sites, a larger slab moved those differences in rev-vdW-DF2 by a mean 0.11 eV (13% of their mean size) and at most 0.53 eV, in 18 cases, and the formation energies by a mean 0.09 eV (5% of their mean size) and at most 0.59 eV, in 20 cases.", "Between the atoms, a larger slab moved those differences in rev-vdW-DF2 by a mean 0.08 eV (4% of their mean size) and at most 0.37 eV, in 9 cases, and the formation energies by a mean 0.05 eV (4% of their mean size) and at most 0.20 eV, in 9 cases.", "With three times the starts, on the same potential, 1 of 119 states and 1 of 15 tops were new or over 0.05 eV lower."], "states": {"on the face": {"mean_formation_energy_eV": {"from": "HF less ½ H2, in the gas", "rev-vdW-DF2": 0.08, "RPBE": 0.38, "BEEF-vdW": 0.13, "r²SCAN+rVV10": -0.09, "range": "0.47 eV, 276% of their mean size", "signs": "differ"}, "in_rev-vdW-DF2": {"depth_Å": -1.89, "height_over_the_clean_face's_outermost_atoms_Å": 1.59, "nearest_neighbours_Å": {"Rh": [2.25, 2.25, 2.25]}, "nearest_other_guest_Å": 4.66, "bader_charge_e": -0.6, "largest_move_of_a_film_atom_Å": 0.03, "strain_energy_of_the_film_without_its_guests_on_the_structures_mesh_eV": 0.07, "wavenumbers_cm-1": "98 102 331", "it_and_its_neighbours_Å": "F 0.00 0.00 1.59; Rh 0.00 -1.58 -0.01; Rh 1.37 0.79 -0.01; Rh -1.37 0.79 -0.01; F 0.00 4.66 1.59; F 4.04 2.33 1.59"}}, "shallow": "No minimum was found that leaves the other atoms on their sites. DFT's starts there ended 2 on the face and 1 with a further guest on another site.", "deep": {"energy_over_that_on_the_face_eV": {"rev-vdW-DF2": 4.69, "RPBE": 4.5, "BEEF-vdW": 4.36, "r²SCAN+rVV10": 4.79, "range": "0.43 eV, 9% of their mean size", "signs": "agree"}, "in_rev-vdW-DF2": {"depth_Å": 2.66, "height_over_the_clean_face's_outermost_atoms_Å": -2.65, "nearest_neighbours_Å": {"Rh": [2.07, 2.22, 2.46, 2.47, 2.49, 2.51]}, "nearest_other_guest_Å": 4.76, "bader_charge_e": -0.67, "largest_move_of_a_film_atom_Å": 1.5, "strain_energy_of_the_film_without_its_guests_on_the_structures_mesh_eV": 3.65, "wavenumbers_cm-1": "122 164 399", "it_and_its_neighbours_Å": "F 0.00 0.00 -2.65; Rh -1.01 -0.39 -0.88; Rh 1.15 0.64 -4.43; Rh -1.63 0.62 -4.39; Rh -0.25 -1.76 -4.36; Rh 2.43 -0.16 -2.13; Rh 1.10 2.18 -2.08; F -0.88 0.48 2.00; F 2.75 -1.93 1.72"}}}, "barriers": {"rates": "By transition-state theory for one atom, at kT/h over the highest in free energy of the top and the two states, with no tunnelling or count of equivalent paths. Only that atom vibrates, harmonically and as in rev-vdW-DF2, with modes under 50 cm⁻¹ raised to that. At a top it has the two modes across its own motion.", "°C": [200, 300, 400], "from the face to the deep state": {"route": "PET-MAD's route has 3 saddles, of which DFT tried the highest 1. DFT tried the tops of 2 routes.", "inward": {"barrier_eV": {"rev-vdW-DF2": 5.77, "RPBE": 5.37, "BEEF-vdW": 5.31, "r²SCAN+rVV10": 5.89, "range": "0.58 eV, 10% of their mean size"}, "rev-vdW-DF2_zero_point_change_to_the_top_eV": 0.02, "rev-vdW-DF2_prefactor_at_300_°C_per_s": "8.3e+11", "log10_rate_constant_per_s": {"rev-vdW-DF2": [-49.7, -39.0, -31.4], "RPBE": [-45.5, -35.5, -28.5], "BEEF-vdW": [-44.8, -34.9, -28.0], "r²SCAN+rVV10": [-51.0, -40.0, -32.3], "range": [6.2, 5.1, 4.3]}}, "outward": {"barrier_eV": {"rev-vdW-DF2": 1.08, "RPBE": 0.87, "BEEF-vdW": 0.95, "r²SCAN+rVV10": 1.1, "range": "0.23 eV, 23% of their mean size"}, "rev-vdW-DF2_zero_point_change_to_the_top_eV": 0.01, "rev-vdW-DF2_prefactor_at_300_°C_per_s": "1.7e+12", "log10_rate_constant_per_s": {"rev-vdW-DF2": [0.7, 2.7, 4.1], "RPBE": [2.9, 4.5, 5.6], "BEEF-vdW": [2.0, 3.8, 5.0], "r²SCAN+rVV10": [0.5, 2.5, 4.0], "range": [2.4, 2.0, 1.6]}}, "top_in_rev-vdW-DF2": {"depth_Å": 1.74, "height_over_the_clean_face's_outermost_atoms_Å": -1.23, "nearest_neighbours_Å": {"Rh": [2.0, 2.07, 2.07, 2.44]}, "nearest_other_guest_Å": 3.64, "bader_charge_e": -0.64, "largest_move_of_a_film_atom_Å": 1.38, "strain_energy_of_the_film_without_its_guests_on_the_structures_mesh_eV": 5.18, "wavenumbers_cm-1": "353 453", "it_and_its_neighbours_Å": "F 0.00 0.00 -1.23; Rh -0.32 -1.96 -0.99; Rh 1.48 1.04 -2.23; Rh -1.46 1.12 -2.18; Rh 0.44 0.55 1.10; F -0.59 -0.86 2.26; F -1.65 3.55 1.93"}, "minima_on_its_two_sides_in_rev-vdW-DF2": {"outer": {"is": "on the face", "depth_Å": -1.89, "eV_against_the_top_on_the_structures_mesh": -5.66}, "inner": {"is": "deep", "depth_Å": 2.6, "eV_against_the_top_on_the_structures_mesh": -1.07}}}}, "doubts": ["Some of these results are doubtful; see the notes after them."], "notes_on_the_results": {"doubts": ["The deep state has one of the film's atoms 1.5 Å off its site, so its energy includes that rearrangement.", "The deep state isn't the lowest that was found. A structure with one of the film's atoms moved by over 1.5 Å lies 0.07 eV lower, in rev-vdW-DF2 on the structures' mesh, and such structures weren't sought for themselves.", "The top before the deep state isn't on PET-MAD's lowest route, which gave none in DFT, so it may be too high. The search hadn't ended after 146 DFT calculations."]}, "run_times": ["rev-vdW-DF2 single points on a crystal at several volumes in VASP (1 atoms): 361 s on 16 vCPUs (AMD EPYC).", "RPBE single points on a crystal at several volumes in VASP (1 atoms): 28 s on 16 vCPUs (Intel Xeon).", "BEEF-vdW single points on a crystal at several volumes in VASP (1 atoms): 242 s on 16 vCPUs (Intel Xeon).", "r²SCAN+rVV10 single points on a crystal at several volumes in VASP (1 atoms): 82 s on 16 vCPUs (AMD EPYC).", "a search with the learned potential PET-MAD, 8 runs (54 to 57 atoms): 16 to 3,298 s each on 16 vCPUs (AMD EPYC, Intel Xeon).", "rev-vdW-DF2 relaxation of a slab in VASP, with the learned potential PET-MAD choosing the steps, 19 runs (54 to 57 atoms): 721 to 9,427 s each on 16 vCPUs (AMD EPYC, Intel Xeon).", "rev-vdW-DF2 single point on a slab in VASP, with Bader's charges by critic2, 7 runs (54 to 57 atoms): 869 to 1,287 s each on 16 vCPUs (AMD EPYC, Intel Xeon).", "RPBE, BEEF-vdW and r²SCAN+rVV10 single points on a slab in VASP, 4 runs (54 to 57 atoms): 2,144 to 5,919 s each on 16 vCPUs (AMD EPYC).", "rev-vdW-DF2 test for spin in VASP (54 atoms): 7,492 s on 16 vCPUs (AMD EPYC).", "rev-vdW-DF2 test for spin, force constants of a guest, and single point without it in VASP, 4 runs (57 atoms): 3,343 to 5,237 s each on 16 vCPUs (AMD EPYC, Intel Xeon).", "rev-vdW-DF2 search for a saddle in VASP, with the learned potential PET-MAD choosing the steps, 3 runs (57 atoms): 2,862 to 7,513 s each on 16 vCPUs (AMD EPYC, Intel Xeon).", "rev-vdW-DF2 relaxations from a saddle's two sides in VASP, with the learned potential PET-MAD choosing the steps, 2 runs (57 atoms): 4,391 to 10,659 s each on 16 vCPUs (AMD EPYC, Intel Xeon).", "rev-vdW-DF2 band between two minima in VASP, with the learned potential PET-MAD choosing the steps (57 atoms): 28,904 s on 32 vCPUs (Intel Xeon).", "rev-vdW-DF2 relaxation of a molecule, and its single points in four functionals, in VASP, 2 runs (2 atoms): 132 to 278 s each on 16 vCPUs (AMD EPYC, Intel Xeon)."]}